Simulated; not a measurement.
{"formula": "Gd3Ga5O12", "space_group": "Ia-3d", "property": "relaxed structure and formation energy", "method": {"name": "r²SCAN", "program": "dft", "known_error": "On oxides and halides in our tests, it missed measured formation enthalpies by 0.07 eV per atom and volumes by 1% on average. Its competing phases and elements may have used one too. Put on one zero, their energies agreed within 0.13 meV per atom in nine of ten, but about one magnetic run in fifty ended in another state."}, "notes": ["A learned potential took the relaxation's first steps, and DFT finished it. No distortion of lower symmetry was looked for, except any that an order of spins or orbitals brings, so the crystal may be unstable against one.", "The hull is built from a list of measured and predicted phases of these elements, in the same method. Most of those were relaxed by a learned potential and then loosely by DFT, which in a few left the potential's cell as it was.", "A label such as Ga1 counts that element's sites, in the structure's order.", "Our list of phases has no other structure of this formula, so none was compared.", "The gap in r²SCAN is typically 20 to 30% too narrow, by our tests.", "r²SCAN can choose the wrong magnetic order, or give one to a crystal that really has none."], "caution": "Some of these results are doubtful; see the notes after them.", "values": {"formation_energy_eV_per_atom": -2.769, "energy_above_hull_meV_per_atom": 0, "cohesive_energy_eV_per_atom": 5.79, "band_gap_eV": 4.05, "gap_is_direct": true, "least_direct_gap_eV": 4.05, "density_g_per_cm3": 7.1, "volume_Å3_per_atom": 11.85, "magnetic_order": "antiferromagnetic", "kind_of_order_is_decided_in_this_method": false, "net_moment_μB_per_formula_unit": 0.0, "dimensions_of_bonding": 3, "is_polar": false, "nearest_neighbours_Å": {"Ga–O": 1.85, "Gd–O": 2.37}, "neighbours": {"Gd": "8 O (4 at 2.37 and 4 at 2.47 Å)", "Ga1": "6 O at 2.00 Å [GaO₆ octahedron, angles 85 to 95°]", "Ga2": "4 O at 1.85 Å [GaO₄ tetrahedron, angles 100 to 115°]", "O": "2 Ga at 1.85 and 2.00 Å (128° apart) and 2 Gd at 2.37 and 2.47 Å"}, "shortest_distances_of_other_pairs_Å": {"Gd–Ga": 3.09, "Ga–Ga": 3.46, "Gd–Gd": 3.79}, "lowest_mixture_of_other_formulas": [{"formula": "GdGaO3", "space_group": "Pnma", "share_of_atoms": 0.75, "formation_energy_eV_per_atom": -2.938, "structure_is_from": "the Materials Project"}, {"formula": "Ga2O3", "space_group": "C2/m", "share_of_atoms": 0.25, "formation_energy_eV_per_atom": -2.087, "structure_is_from": "the Materials Project"}], "energy_above_that_mixture_meV_per_atom": -44}, "measured": ["Measured at an unlisted temperature: a = 12.383 Å (Sawada, Journal of Solid State Chemistry, 1997; COD 9013458). The relaxed volume is 0.2% smaller. In the measured cell, the relaxed fractional coordinates put every atom within 0.01 Å of its measured place.", "Measurements find no magnetic order, at low temperatures (quoted by Stewart et al., arXiv:1007.5013, 2010).", "The measured Weiss temperature is −2.3 K (quoted by Raju et al., arXiv:cond-mat/9906043, 1999).", "The measured hardness is 13.2 GPa, a Vickers hardness, corrected for its variation with load, by microindentation, on the (111) face of a single crystal (Sirdeshmukh et al., Bulletin of Materials Science, 2001).", "The measured thermal conductivity of the lattice is 8.2 W/(m K), on an undoped crystal (quoted by Ma et al., Materials, 2026).", "Measured: band gap 5.66 eV (single crystal, spectroscopic ellipsometry and transmittance).", "Measured: band gap 5.7 eV (garnet, 298 K).", "Measured: density 7.05 g/cm³ (garnet, synthetic, specific gravity).", "Measured: volume 11.87 Å³/atom (diffraction)."], "structure": {"cell": {"a": 12.376}, "sites": [["Gd", "24c", 0.125, 0, 0.25], ["Ga", "16a", 0, 0, 0], ["Ga", "24d", 0.375, 0, 0.25], ["O", "96h", 0.0286, 0.0539, 0.6493]], "relaxed_in": "r²SCAN", "before_relaxation": {"source": "a measured one from the Crystallography Open Database", "space_group": "Ia-3d", "cell": {"a": 12.383}, "sites": [["Gd", "24c", 0.125, 0, 0.25], ["Ga", "16a", 0, 0, 0], ["Ga", "24d", 0.375, 0, 0.25], ["O", "96h", 0.0289, 0.0542, 0.6494]]}}, "notes_on_the_results": {"notes": ["The lowest orders that were compared lie within 1 meV per magnetic atom of each other, so in this method the crystal would order only below about 10 K, if at all, unless other pairs of spins couple more strongly.", "Through its 8 O, Gd shares edges with 4 Gd and 6 Ga, and corners with 4 Ga. Through its 6 O, Ga1 shares edges with 6 Gd, and corners with 6 Ga (Ga–O–Ga 128°). Through its 4 O, Ga2 shares edges with 2 Gd, and corners with 4 Gd and 4 Ga (Ga–O–Ga 128°).", "The formation energy is relative to ferromagnetic hcp Gd, α-Ga and O₂ molecules.", "The relaxed crystal is itself among the listed phases, one from the Materials Project, and the Materials Project or the COD lists a sample in its space group.", "The magnetic order is undecided, since the lowest states are too close to rank with confidence.", "The gap depends on the order: in r²SCAN and on the same k-points, another state, with a net moment of 7.0 μB per formula unit, has a gap that is 0.07 eV narrower.", "The band gap is direct, at Γ."]}, "run_times": {"relaxation_and_ground_state": ["The learned potential PET-OMat, first guess at the structure, which DFT may not use (80 atoms): 6 s on 4 vCPUs (AMD EPYC).", "r²SCAN single point, 30 runs (spin-polarised): from 24 s to 3.9 min (both of those: 80 atoms, 3×3×3 k-mesh, light settings) on 16 vCPUs, summing to 36 min.", "r²SCAN relaxation (80 atoms, 3×3×3 k-mesh, spin-polarised, 5 steps): 48 s on 16 vCPUs (AMD EPYC).", "r²SCAN single point with band energies, 2 runs (80 atoms, 4×4×4 k-mesh, spin-polarised): 2.4 min (bands at 9 k-points) and 2.8 min (bands at 14 k-points) on 16 vCPUs (AMD EPYC).", "Together these used 11 vCPU-hours."]}}